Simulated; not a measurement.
{"material": "amorphous SiO₂/largely crystalline HfO₂ with an oxide layer of 75% Li and 25% Sr", "family": "dipole layers between amorphous silica and largely crystalline hafnia", "design": {"dopant": "Sr", "codopant": "Li", "share": 75}, "added_cations_1e14_per_cm2": {"Li": 5.44, "Sr": 1.81}, "method": "Learned potentials made this structure. NEP89 quenched the two films, and PET-MAD relaxed them, and then, with every mass set to 25 u, melted the middle of the stack at 5000 K, held it at 3200 K for 4.5 ps, cooled it to 1400 K in 9 ps and then to 100 K, and relaxed it. r²SCAN at 500 eV (PAW, Γ point, dipole correction) then relaxed it for up to 12 steps, towards 0.12 eV/Å. Atoms tagged 0 stayed where the potentials put them, and those tagged 2 moved as one body. The undoped stacks' and crystalline oxides' values were calculated beforehand in the DFT code, with the same PAW files. A threshold shift is the vacuum step of a blank, which is the same stack with a layer of HfO₂, less this stack's.", "check_against_measurements": "This method missed its check: for six elements, differences between mean shifts were 0.32 V off, where 0.25 was allowed and predicting no change gives 0.44. That supports a large change's direction, and not its size. The other quantities are unchecked. No measured shift was compared for Li. Measured with Sr alone, in other stacks: the most negative of five caps of unknown dose (Kirsch et al., Applied Physics Letters, 2008), whose shifts were 0.25 to 0.6 V in size (Sivasubramani et al., VLSI Symposium 2007).", "limits": "There is no silicon channel, gate metal or fixed charge, and the layer was put at the interface by hand. The potentials have no explicit long-range electrostatics. PET-MAD's energies favour large dipoles more than r²SCAN's do, so it probably exaggerates differences between layers. The slab's free faces can set its gap. The melt's height is fixed by an assumed volume for each oxide, which the added thickness mostly repeats.", "note": "This is one small glass. Its step scatters from glass to glass by 0.6 to 1.2 V, depending on the layer, so only the mean of many is a prediction. A state's shares are as the DFT code divides it among the atoms, and another division would give other shares.", "zero_of_the_shifts": "The blank only adds HfO₂ to HfO₂, which should shift nothing, yet its vacuum step lies 0.26 ± 0.05 V from that of the stack with no layer, for an unknown cause. So the zero of these shifts is unsure by about that much, and those from the blank were mostly more negative than the measured ones.", "threshold_shift_of_all_cells_V": {"mean": -1.035, "standard_error": 0.076, "cells": 128, "mean_from_the_stack_with_no_layer": -0.77}, "r2SCAN": {"vacuum_step_hafnia_less_silica_eV": -0.771, "slab_gap_eV": 3.823, "highest_filled_state_shares": {"O": 0.93, "Si": 0.03, "Hf": 0.02, "Li": 0.01, "Sr": 0.0}, "lowest_empty_state_shares": {"O": 0.37, "Si": 0.0, "Hf": 0.6, "Li": 0.0, "Sr": 0.03}, "threshold_shift_V": -0.647, "largest_force_left_eV_per_angstrom": 0.073, "dopants": {"Li": {"effective_coordination_number": 3.01, "oxygen_bond_angstrom": 1.95, "share_of_its_oxygens_on_Si": 0.79, "share_of_its_oxygens_on_Hf": 0.29}, "Sr": {"effective_coordination_number": 5.17, "oxygen_bond_angstrom": 2.532, "share_of_its_oxygens_on_Si": 0.67, "share_of_its_oxygens_on_Hf": 0.42}}, "Si_O_Si_bridges": 40, "oxygens_on_one_Si": 16, "O_O_bonds": 0}, "structure_from_the_learned_potentials": {"cell_angstrom": [10.5, 10.5, 28.0], "elements": "O O O O O O Si O O O O O Si Si O O Si O O Si O O Si Si O O O Si O Si Si O O O O O Si O O O Si O O Si Si Si O Si Si Si Si Si O O Si Si O O O O O Si O O Si O O O O O O O Hf O Hf Hf O Hf Hf Hf O Hf O O O O O O O Hf Hf O Hf Hf O O O O Hf O O O Hf O O O O Hf O O O O O Hf O O O Hf Hf Hf O Hf O O O Hf Hf O O O O O O O O O O Hf Hf O O O Hf O Li Li Li Sr O O Li O O Li Sr Li O", "tags": "1101110100001111010000111111010101100110101000101111100111111001100000012111212122221221212121112122112121121112211121111222212211221222212111221111111111111", "positions_angstrom": [[10.473, 6.436, 12.244], [0.475, 3.221, 13.192], [5.738, 10.232, 6.423], [6.879, 4.989, 12.309], [10.312, 6.565, 17.123], [4.665, 1.47, 10.658], [6.43, 6.566, 7.652], [0.801, 8.901, 11.725], [1.25, 0.537, 7.536], [0.655, 1.933, 5.416], [3.642, 8.702, 6.862], [6.142, 5.999, 9.173], [6.626, 4.369, 13.735], [5.046, 6.651, 10.141], [10.074, 1.304, 9.254], [7.132, 9.826, 11.649], [0.728, 7.141, 8.053], [2.273, 1.981, 9.513], [9.621, 7.134, 5.506], [8.644, 1.46, 8.391], [10.139, 5.967, 7.81], [3.02, 0.403, 5.744], [3.415, 5.75, 12.173], [7.716, 1.781, 13.359], [8.29, 7.551, 12.316], [2.436, 6.9, 11.658], [10.17, 1.535, 14.943], [0.535, 8.752, 15.381], [0.461, 9.756, 5.311], [6.882, 8.339, 12.113], [0.999, 1.764, 8.573], [2.684, 4.4, 12.582], [2.16, 6.698, 7.4], [0.764, 7.227, 9.681], [6.78, 2.074, 12.084], [4.944, 6.432, 6.937], [1.363, 0.512, 5.92], [7.785, 2.435, 9.314], [7.372, 0.648, 14.384], [7.773, 0.113, 8.165], [3.491, 0.888, 9.766], [8.379, 9.39, 5.994], [4.282, 6.345, 13.367], [7.14, 9.61, 7.051], [4.124, 10.233, 6.801], [3.674, 7.267, 7.572], [2.726, 2.502, 14.381], [10.28, 2.947, 6.401], [2.031, 9.973, 12.032], [9.406, 7.023, 13.384], [0.11, 1.612, 13.427], [0.95, 7.349, 11.282], [6.238, 8.186, 13.634], [0.056, 8.493, 7.457], [9.87, 8.713, 6.004], [1.89, 3.749, 13.836], [9.188, 1.499, 12.544], [2.709, 10.197, 10.566], [3.193, 9.473, 13.029], [5.314, 3.425, 13.895], [7.902, 3.322, 14.116], [9.252, 5.818, 6.454], [8.962, 2.128, 6.939], [5.771, 7.662, 11.139], [5.406, 6.963, 14.327], [9.746, 4.379, 5.81], [3.961, 7.389, 9.167], [6.796, 8.162, 7.715], [7.65, 5.815, 6.859], [4.055, 0.388, 8.294], [0.745, 3.134, 7.716], [1.179, 0.765, 12.547], [5.116, 6.83, 21.159], [1.729, 7.626, 15.569], [4.94, 0.28, 17.495], [5.356, 5.652, 17.333], [5.115, 2.946, 22.632], [6.935, 8.447, 18.5], [3.365, 4.242, 22.262], [8.585, 5.72, 16.532], [1.616, 2.947, 22.635], [6.867, 9.493, 22.26], [10.366, 0.464, 20.874], [6.865, 2.993, 20.678], [1.536, 4.799, 15.008], [5.118, 8.198, 22.63], [5.115, 0.139, 22.684], [5.102, 4.276, 18.832], [3.364, 2.992, 20.677], [1.658, 5.831, 16.679], [3.366, 9.493, 22.26], [8.654, 2.186, 18.84], [6.863, 4.242, 22.262], [0.022, 3.164, 18.6], [5.121, 9.437, 18.988], [3.289, 9.472, 17.183], [3.366, 0.465, 20.87], [6.585, 9.725, 16.926], [8.614, 6.829, 21.16], [10.369, 8.243, 20.674], [6.17, 1.955, 16.823], [7.132, 4.489, 17.292], [10.366, 9.49, 22.261], [9.984, 8.304, 14.206], [3.367, 5.715, 20.873], [3.418, 6.452, 17.394], [5.082, 1.709, 19.086], [1.615, 6.829, 21.158], [6.283, 5.635, 14.847], [1.676, 4.396, 18.22], [10.247, 9.135, 16.73], [8.616, 8.198, 22.631], [8.615, 0.139, 22.689], [6.704, 2.945, 18.498], [4.657, 7.713, 15.512], [8.996, 5.944, 14.534], [10.366, 2.99, 20.68], [4.414, 2.438, 15.415], [10.113, 8.147, 18.54], [3.358, 3.156, 18.465], [9.734, 3.993, 16.912], [5.117, 1.579, 21.16], [3.367, 8.242, 20.675], [1.615, 5.388, 22.685], [5.115, 5.389, 22.687], [3.281, 9.275, 15.065], [1.616, 1.579, 21.162], [8.617, 2.948, 22.635], [4.584, 0.303, 15.27], [5.266, 6.951, 18.975], [8.612, 5.388, 22.688], [6.864, 5.715, 20.872], [1.574, 7.478, 18.98], [6.869, 8.243, 20.675], [1.615, 8.197, 22.629], [6.868, 0.467, 20.872], [1.616, 0.138, 22.688], [3.513, 8.1, 18.589], [10.365, 4.243, 22.264], [1.52, 1.936, 18.999], [7.032, 7.007, 16.978], [8.632, 9.502, 18.71], [8.618, 1.58, 21.163], [10.363, 5.715, 20.874], [8.96, 10.277, 11.61], [6.321, 9.792, 14.999], [6.492, 1.492, 10.214], [8.527, 3.804, 11.106], [3.436, 1.737, 17.119], [4.106, 4.136, 16.531], [5.62, 0.44, 12.049], [8.598, 6.918, 19.041], [1.44, 9.997, 14.95], [5.07, 3.005, 11.864], [8.625, 0.554, 16.571], [9.778, 3.408, 15.049], [4.359, 5.399, 10.908]]}, "structure_after_r2SCAN": {"cell_angstrom": [10.5, 10.5, 28.0], "elements": "O O O O O O Si O O O O O Si Si O O Si O O Si O O Si Si O O O Si O Si Si O O O O O Si O O O Si O O Si Si Si O Si Si Si Si Si O O Si Si O O O O O Si O O Si O O O O O O O Hf O Hf Hf O Hf Hf Hf O Hf O O O O O O O Hf Hf O Hf Hf O O O O Hf O O O Hf O O O O Hf O O O O O Hf O O O Hf Hf Hf O Hf O O O Hf Hf O O O O O O O O O O Hf Hf O O O Hf O Li Li Li Sr O O Li O O Li Sr Li O", "tags": "1101110100001111010000111111010101100110101000101111100111111001100000012111212122221221212121112122112121121112211121111222212211221222212111221111111111111", "positions_angstrom": [[10.421, 6.561, 12.23], [0.237, 3.313, 13.062], [5.738, 10.232, 6.423], [6.778, 4.978, 12.216], [9.945, 6.726, 17.004], [4.625, 1.477, 10.649], [6.43, 6.566, 7.652], [0.687, 9.013, 11.675], [1.25, 0.537, 7.536], [0.655, 1.933, 5.416], [3.642, 8.702, 6.862], [6.142, 5.999, 9.173], [6.485, 4.398, 13.647], [5.018, 6.622, 10.132], [10.077, 1.303, 9.245], [7.003, 9.867, 11.617], [0.728, 7.141, 8.053], [2.288, 2.038, 9.47], [9.621, 7.134, 5.506], [8.644, 1.46, 8.391], [10.139, 5.967, 7.81], [3.02, 0.403, 5.744], [3.294, 5.838, 12.115], [7.592, 1.806, 13.34], [8.179, 7.588, 12.206], [2.407, 7.078, 11.642], [10.049, 1.676, 14.921], [0.297, 8.892, 15.296], [0.461, 9.756, 5.311], [6.768, 8.379, 12.083], [0.999, 1.764, 8.573], [2.389, 4.592, 12.49], [2.16, 6.698, 7.4], [0.737, 7.255, 9.673], [6.688, 2.103, 12.053], [4.944, 6.432, 6.937], [1.363, 0.512, 5.92], [7.781, 2.416, 9.327], [7.204, 0.684, 14.361], [7.773, 0.113, 8.165], [3.462, 0.91, 9.739], [8.379, 9.39, 5.994], [4.203, 6.322, 13.323], [7.14, 9.61, 7.051], [4.124, 10.233, 6.801], [3.674, 7.267, 7.572], [2.483, 2.672, 14.26], [10.28, 2.947, 6.401], [1.914, 10.092, 11.967], [9.278, 7.104, 13.306], [-0.013, 1.685, 13.396], [0.9, 7.459, 11.265], [6.134, 8.226, 13.608], [0.056, 8.493, 7.457], [9.87, 8.713, 6.004], [1.619, 3.906, 13.733], [9.058, 1.468, 12.552], [2.598, 10.255, 10.496], [3.086, 9.593, 12.954], [5.142, 3.502, 13.812], [7.741, 3.351, 14.083], [9.252, 5.818, 6.454], [8.962, 2.128, 6.939], [5.671, 7.663, 11.137], [5.283, 7.009, 14.282], [9.746, 4.379, 5.81], [3.961, 7.389, 9.167], [6.796, 8.162, 7.715], [7.65, 5.815, 6.859], [4.055, 0.388, 8.294], [0.745, 3.134, 7.716], [1.079, 0.902, 12.466], [4.765, 7.019, 21.069], [1.462, 7.737, 15.482], [4.622, 0.427, 17.417], [5.014, 5.807, 17.266], [4.764, 3.135, 22.542], [6.609, 8.599, 18.413], [3.014, 4.431, 22.172], [8.236, 5.838, 16.381], [1.265, 3.135, 22.545], [6.516, 9.682, 22.17], [10.015, 0.652, 20.784], [6.514, 3.181, 20.588], [1.206, 4.902, 14.933], [4.767, 8.387, 22.54], [4.764, 0.327, 22.594], [4.746, 4.435, 18.75], [3.012, 3.18, 20.588], [1.304, 5.968, 16.597], [3.015, 9.681, 22.17], [8.311, 2.345, 18.77], [6.512, 4.431, 22.172], [-0.311, 3.32, 18.519], [4.775, 9.598, 18.912], [3.0, 9.591, 17.064], [3.015, 0.653, 20.781], [6.275, 9.888, 16.864], [8.262, 7.017, 21.07], [10.018, 8.432, 20.584], [5.858, 2.117, 16.738], [6.809, 4.659, 17.261], [10.015, 9.679, 22.171], [9.729, 8.429, 14.141], [3.016, 5.904, 20.783], [3.066, 6.586, 17.326], [4.732, 1.877, 18.992], [1.264, 7.017, 21.068], [6.214, 5.693, 14.763], [1.344, 4.54, 18.126], [10.05, 9.321, 16.653], [8.265, 8.386, 22.541], [8.264, 0.328, 22.599], [6.37, 3.107, 18.416], [4.448, 7.741, 15.427], [8.849, 6.004, 14.409], [10.015, 3.179, 20.59], [4.146, 2.575, 15.326], [9.782, 8.298, 18.441], [3.029, 3.299, 18.363], [9.408, 4.148, 16.83], [4.766, 1.768, 21.07], [3.016, 8.43, 20.586], [1.264, 5.577, 22.596], [4.764, 5.577, 22.597], [3.067, 9.349, 14.979], [1.264, 1.767, 21.072], [8.266, 3.136, 22.545], [4.323, 0.424, 15.183], [4.932, 7.121, 18.879], [8.261, 5.577, 22.598], [6.513, 5.903, 20.783], [1.232, 7.631, 18.893], [6.518, 8.432, 20.585], [1.264, 8.386, 22.539], [6.517, 0.655, 20.782], [1.265, 0.326, 22.598], [3.169, 8.25, 18.5], [10.014, 4.431, 22.174], [1.178, 2.093, 18.904], [6.734, 7.16, 16.879], [8.314, 9.658, 18.593], [8.266, 1.768, 21.073], [10.012, 5.903, 20.784], [8.854, 10.25, 11.649], [6.09, 9.891, 14.965], [6.48, 1.46, 10.226], [8.514, 3.786, 11.13], [3.117, 1.885, 17.008], [3.817, 4.285, 16.414], [5.509, 0.49, 12.074], [8.259, 7.096, 18.97], [1.234, 10.082, 14.782], [5.038, 3.061, 11.75], [8.367, 0.711, 16.539], [9.602, 3.56, 14.993], [4.244, 5.403, 10.873]]}, "run_times": ["melt and quench of 2 cells with the learned potential PET-MAD, 64 runs (157 atoms): 3,216 to 5,076 s each on 4 vCPUs (AMD EPYC).", "r²SCAN relaxation, 128 runs (157 atoms): 80 to 782 s each on 16 vCPUs (AMD EPYC, Intel Xeon).", "HSE06 single point, 4 runs (157 atoms): 375 to 654 s each on 16 vCPUs (AMD EPYC)."]}